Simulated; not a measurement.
{"formula": "Cu5Au2Al2", "space_group": "C2/m", "property": "relaxed structure and formation energy", "method": {"name": "r²SCAN", "program": "our DFT code", "known_error": "On alloys and other crystals with few anions or none in our tests, it missed measured formation enthalpies by 0.05 eV per atom and volumes by 1.5% on average. Its competing phases and elements may have used any of our builds. Put on one zero, their energies agreed within 0.13 meV per atom in nine of ten, but about one magnetic run in fifty ended in another state."}, "notes": ["A learned potential took the relaxation's first steps, and DFT finished it. No distortion of lower symmetry was looked for, except any that an order of spins or orbitals brings, so the crystal may be unstable against one.", "The values with spin–orbit coupling rest on a further run, with no atom moved. All the others leave it out. In our tests on six compounds, our DFT code and VASP differed by 0.01 eV per atom on average in the coupling's effect on the formation energy.", "The hull is built from a list of measured and predicted phases of these elements, in the same method. Most of those were relaxed by a learned potential and then loosely by DFT, which in a few left the potential's cell as it was.", "In our tests the cohesive energies of 22 transition metals missed by 0.4 eV per atom on average, and a compound carries its elements' errors in proportion.", "The states at the Fermi level are averaged over about 0.1 eV.", "A label such as Cu1 counts that element's sites, in the structure's order.", "The formation energy is relative to fcc Cu, fcc Au and fcc Al.", "Our list of phases has no other structure of this formula, so none was compared."], "structure": {"cell": {"a": 8.643, "b": 4.128, "c": 7.211, "beta": 105.19}, "sites": [["Cu", "2a", 0, 0, 0], ["Cu", "4i", 0.2348, 0, 0.3973], ["Cu", "4i", 0.3058, 0, 0.071], ["Au", "4i", 0.0942, 0, 0.69], ["Al", "4i", 0.4083, 0, 0.7638]], "relaxed_in": "r²SCAN", "before_relaxation": {"source": "a calculated one from the Alexandria database", "space_group": "C2/m", "cell": {"a": 8.754, "b": 4.253, "c": 7.116, "beta": 104.66}, "sites": [["Cu", "2a", 0, 0, 0], ["Cu", "4i", 0.2298, 0, 0.3805], ["Cu", "4i", 0.3197, 0, 0.0449], ["Au", "4i", 0.1042, 0, 0.6909], ["Al", "4i", 0.4217, 0, 0.7283]]}}, "values": {"formation_energy_eV_per_atom": -0.142, "energy_above_hull_meV_per_atom": 76, "cohesive_energy_eV_per_atom": 3.86, "band_gap_eV": 0.0, "states_at_fermi_level_per_eV_per_atom": 0.28, "unenhanced_sommerfeld_coefficient_mJ_per_K2_per_mol_of_atoms": 0.67, "density_g_per_cm3": 10.24, "volume_Å3_per_atom": 13.79, "magnetic_order": "none", "formation_energy_with_spin_orbit_eV_per_atom": -0.154, "band_gap_with_spin_orbit_eV": 0.0, "states_at_fermi_level_with_spin_orbit_per_eV_per_atom": 0.29, "dimensions_of_bonding": 3, "is_polar": false, "nearest_neighbours_Å": {"Cu–Cu": 2.39, "Cu–Al": 2.45, "Cu–Au": 2.57}, "neighbours": {"Cu1": "8 Cu (2 at 2.56, 4 at 2.79 and 2 at 3.05 Å), 2 Au at 2.57 Å and 4 Al at 2.66 Å", "Cu2": "4 Cu (2 at 2.51, 1 at 2.58 and 1 at 3.05 Å), 3 Al (2 at 2.53 and 1 at 2.68 Å) and 4 Au (1 at 2.70, 2 at 2.71 and 1 at 2.75 Å)", "Cu3": "6 Cu at 2.39 to 2.79 Å, 2 Al at 2.45 and 2.59 Å and 3 Au (2 at 2.68 and 1 at 2.87 Å)", "Au": "8 Cu at 2.57 to 2.87 Å, 3 Al (1 at 2.63 and 2 at 2.75 Å) and 1 Au at 2.80 Å", "Al": "7 Cu at 2.45 to 2.68 Å and 3 Au (1 at 2.63 and 2 at 2.75 Å)"}, "shortest_distances_of_other_pairs_Å": {"Al–Al": 3.36}, "lowest_mixture_of_other_formulas": [{"formula": "Cu2AuAl", "space_group": "Pmmn", "share_of_atoms": 0.815, "formation_energy_eV_per_atom": -0.245, "structure_is_by_analogy": true}, {"formula": "Cu5Al", "space_group": "P-62m", "share_of_atoms": 0.111, "formation_energy_eV_per_atom": -0.137, "structure_is_from": "Alexandria"}, {"formula": "Cu3Au", "space_group": "Pm-3m", "share_of_atoms": 0.074, "formation_energy_eV_per_atom": -0.041, "structure_is_from": "the Materials Project"}], "energy_above_that_mixture_meV_per_atom": 76}, "notes_on_the_results": {"notes": ["No lower state came from starting with parallel spins."]}, "run_times": {"relaxation_and_ground_state": ["The learned potential PET-MAD, first guess at the structure, which DFT may not use (9 atoms): 17 s on 4 vCPUs (AMD EPYC).", "Our DFT code, r²SCAN single point, 2 runs (9 atoms): 17 s (288 k-points, light settings) and 18 s (72 k-points, spin-polarised) on 4 vCPUs (Intel Xeon).", "Our DFT code, r²SCAN single point, 3 runs (9 atoms): from 6 s (720 k-points) to 7 s (288 k-points, spin-polarised, light settings) on 16 vCPUs (AMD EPYC), summing to 19 s.", "Our DFT code, r²SCAN relaxation, 2 runs (9 atoms): 14 s (300 k-points, 9 steps) and 18 s (720 k-points, 4 steps) on 16 vCPUs (AMD EPYC).", "Our DFT code, r²SCAN single point with band energies (9 atoms, 384 k-points, bands at 533 k-points): 23 s on 16 vCPUs (Intel Xeon).", "Our DFT code, r²SCAN single point with density of states (9 atoms, 192 k-points, 1,536-point k-mesh for the density of states): 17 s on 16 vCPUs (Intel Xeon).", "Our DFT code, r²SCAN+SOC single point with density of states (9 atoms, 192 k-points, 1,536-point k-mesh for the density of states): 75 s on 16 vCPUs (Intel Xeon).", "Together these used 48 vCPU-minutes."]}}